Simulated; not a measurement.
{"formula": "C9H14O2", "space_group": "P2_1", "property": "spin–orbit splittings at the band edges", "method": {"name": "r²SCAN with spin–orbit coupling", "program": "dft", "known_error": "In our tests on 11 semiconductors with no atom heavier than tellurium, r²SCAN's split-off energies were typically 5% under the measured ones (in Carrier and Wei, arXiv:cond-mat/0403409), while its gaps are usually too narrow, and its spin splittings have had only one test against measurement (Sakano et al., arXiv:1205.3005)."}, "notes": ["The bands, and so the gap, were made self-consistent with spin–orbit coupling, with no atom moved.", "Coordinates of k are in the reciprocal axes of the conventional cell.", "The remaining notes are on the crystal's structure and ground state.", "In a crystal of molecules, the gap in r²SCAN+rVV10 was typically 35 to 45% narrower than by G₀W₀ in our tests."], "structure": {"cell": {"a": 5.972, "b": 6.636, "c": 10.022, "beta": 94.59}, "sites": [["C", "2a", 0.0291, 0, 0.1881], ["C", "2a", 0.0795, 0.1059, 0.6871], ["C", "2a", 0.1388, 0.9079, 0.0675], ["C", "2a", 0.1595, 0.6895, 0.3207], ["C", "2a", 0.1811, 0.9221, 0.3084], ["C", "2a", 0.281, 0.622, 0.2002], ["C", "2a", 0.2877, 0.6097, 0.4485], ["C", "2a", 0.3585, 0.808, 0.1312], ["C", "2a", 0.4135, 0.9463, 0.2542], ["H", "2a", 0.039, 0.164, 0.1858], ["H", "2a", 0.0308, 0.8001, 0.0111], ["H", "2a", 0.0751, 0.9418, 0.6787], ["H", "2a", 0.1467, 0.4579, 0.8097], ["H", "2a", 0.1769, 0.1445, 0.7803], ["H", "2a", 0.1674, 0.165, 0.6038], ["H", "2a", 0.1579, 0.9991, 0.4025], ["H", "2a", 0.1908, 0.0225, -0.0018], ["H", "2a", 0.1998, 0.6526, 0.5358], ["H", "2a", 0.2965, 0.4453, 0.4444], ["H", "2a", 0.459, 0.6674, 0.4629], ["H", "2a", 0.4476, 0.1006, 0.2241], ["H", "2a", 0.4535, 0.3699, 0.0169], ["H", "2a", 0.4473, 0.3899, 0.6794], ["O", "2a", 0.3116, 0.4486, 0.1671], ["O", "2a", 0.4789, 0.2598, 0.955]], "relaxed_in": "r²SCAN+rVV10", "starting_structure": "a measured one from the Crystallography Open Database"}, "values": {"r²SCAN_gap_without_the_coupling_eV": 3.97, "r²SCAN_gap_with_the_coupling_eV": 3.97, "valence_top_at": "zone-boundary point k = (0, 0, 0.5)", "conduction_bottom_at": "near k = (0.5, 0.46, −0.5)", "valence_spin_splitting_meV": 0, "valence_spin_splitting_coefficient_α_eV_Å": "under 0.05", "conduction_spin_splitting_meV": 0}, "ground_state": {"method": "r²SCAN+rVV10", "program": "dft", "energy_above_hull_meV_per_atom": 128, "magnetic_order": "none"}, "notes_on_the_results": {"notes": ["Without the coupling, neither edge is a threefold level that lies clear of the other bands, so no split-off energy is given.", "Spins at the valence edge: the band's two branches lie within 1 meV of each other. Near the zone-boundary point k = (0, 0, 0.5) they have no splitting that is linear in k, or one with a coefficient under 0.05 eV Å.", "Spins at the conduction edge: the band's two branches lie within 1 meV of each other. The edge lies 0.039 Å⁻¹ from the zone-boundary point k = (0.5, 0.5, −0.5), where time reversal makes them meet, and 2.1 meV lower than the band there. That is more than the splitting, so the edge has been moved by something else, and no linear coefficient describes it."]}, "run_times": {"this_property": ["r²SCAN single point (50 atoms, 24 k-points): 12 s on 4 vCPUs (AMD EPYC).", "r²SCAN single point (50 atoms, 108 k-points): 24 s on 16 vCPUs (AMD EPYC).", "r²SCAN single point with band energies, 3 runs (50 atoms, 24 k-points): from 15 s (bands at 34 k-points) to 27 s (bands at 80 k-points) on 16 vCPUs (AMD EPYC), summing to 62 s.", "r²SCAN+SOC single point with band energies (50 atoms, 24 k-points, with a search for the band edges over many further k-points): 84 s on 16 vCPUs (AMD EPYC).", "Together these used 46 vCPU-minutes."]}}